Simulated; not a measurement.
{"step": "CH3C(C)C(CH2)CH3* → CH3C(C)C(CH)CH3* + H*", "face": "Ru(0001)", "about": "Part of a network of reactions for the thermal atomic layer deposition of Ru on itself. The slab was cut from the crystal at rev-vdW-DF2's lattice (a = 2.711, c = 4.276 Å), and is 6.4 Å thick, with its lowest 50% of atoms held. In rev-vdW-DF2's tests of this slab with Cl, CO and an adatom, a finer k-mesh than the energies' moved an energy of adsorption by up to 0.01 eV (0.5%), a wider cell (where the site was the same) by 0.01 eV (0.6%), and more held layers by 0.07 eV (3.3%), where the percentages are of those energies' mean size.", "method": "Plane-wave PAW DFT in our DFT code. rev-vdW-DF2 made the structures and vibrations, from starts that learned potentials proposed, and r²SCAN+rVV10, optB88-vdW and RPBE are single points on those structures. optB88-vdW is close kin to rev-vdW-DF2, so their agreement shows little, and RPBE has no dispersion, so it binds large fragments too weakly. A star marks what is adsorbed. Each fragment is alone in its cell on a clean face, where a film that grows is crowded and rough. Energies are electronic, with no zero-point energy unless they say so. The slab is Ru64, with its lowest 32 atoms held, in a cell of 1.02 nm² by 25 Å, with a dipole correction. Its k-mesh is 2×2 shifted for structures and 3×3 shifted for energies, which are extrapolated from a Gaussian smearing of 0.2 eV. Each energy had a search for lower electronic states. rev-vdW-DF2's also tested for a magnet, and the other methods have spin only where it found one. Wavenumbers are with the slab held still, so by the reduced mass the stretch of a bond to one of its atoms is too low, by up to about half where that atom is much the lighter. Reactants and products are each at their lowest found, and apart, from runs that aren't among those timed here. Atoms count as bonded within 1.22 times the sum of their covalent radii plus 0.1 Å, and hollows of different stacking aren't told apart.", "search": "The learned potential PET-MAD began 18 scans and 40 guesses with the bonds half made, and refined the lowest, which it also tried at 24 other places. Another learned potential climbed from 32 copies of the lowest tops. DFT tried 2 of the lowest paths, and a lower one may exist. Moves between sites and conformers are taken to be faster than the step. One calculator jumped between all these structures, which is the likely cause of any warning on its trajectory's energy.", "known_errors": ["Against 15 barriers of small molecules on Ru, Rh, Ir and NiAl, derived from measurements (three are those of functionals that match molecular beams, one of them RPBE), the mean absolute error was 0.41 eV (46% of the mean size) in rev-vdW-DF2, 0.50 (55%) in r²SCAN+rVV10, 0.35 (39%) in optB88-vdW and 0.16 (18%) in RPBE. On average rev-vdW-DF2 put the 7 from the gas 0.56 eV (77%) too low, the 5 splittings on the surface 0.29 eV (31%) too low and the 3 recombinations 0.28 eV (22%) too high. In rev-vdW-DF2, 29 differences between them of over 0.2 eV (0.87 on average) were 58% off, and 86% had the right sign. So rev-vdW-DF2 missed our pass mark (0.2 eV and 25%, with differences under 50% off and 85% right in sign). RPBE met it. Trends between faces are barely tested. No measured case had a halogen, a precursor or a large ligand, or was on Mo or a silicide.", "A random 162 steps were searched again on PET-MAD alone, about three times as hard and from another seed. In rev-vdW-DF2 its top was over 0.1 eV lower (about 14% of a typical barrier) in 24, and that much higher in 11. Only 10 of the lower ones were converged saddles that lead to the products, and those were at most 0.5 eV lower.", "As a test of the program alone, VASP made r²SCAN+rVV10 single points on the same structures for 1099 steps of smaller fragments without spin. Its barriers differed from our DFT code's by a mean 0.004 eV (0.6% of their mean size), and by at most 0.03."], "outcome": "The top is a saddle that was converged on DFT's forces, with a negative curvature along its mode. DFT relaxations from its two sides gave the structures before and after it. Those could stop at 0.05 eV/Å, so either may be a shelf and no true minimum.", "top_above_the_reactants_eV": {"rev-vdW-DF2": 0.18, "r²SCAN+rVV10": 0.16, "optB88-vdW": 0.27, "RPBE": 0.21, "range": "0.11 eV, 54% of their mean size (0.11 eV without RPBE)"}, "reaction_energy_eV": {"rev-vdW-DF2": -0.56, "r²SCAN+rVV10": -0.62, "optB88-vdW": -0.47, "RPBE": -0.53, "range": "0.15 eV, 28% of their mean size (0.15 eV without RPBE)", "signs": "agree"}, "rates": {"about": "By transition-state theory, at kT/h over the highest in free energy of the top and the two sides, with no tunnelling, diffusion or count of equivalent paths. Where two fragments meet, a constant is per site, and is to be multiplied by both coverages. The adsorbate's atoms vibrate harmonically on a rigid slab, with imaginary modes and those under 50 cm⁻¹ raised to that, which understates the entropy of what is loosely bound.", "°C": [200, 300, 400], "forward": {"rev-vdW-DF2_zero_point_change_to_the_top_eV": -0.12, "rev-vdW-DF2_prefactor_over_the_top_at_300_°C_per_s": "8.9e+12", "log10_rate_constant_per_s": {"rev-vdW-DF2": [12.2, 12.4, 12.5], "r²SCAN+rVV10": [12.5, 12.6, 12.7], "optB88-vdW": [11.3, 11.6, 11.9], "RPBE": [11.9, 12.1, 12.3], "range": [1.2, 1.0, 0.8], "range_without_RPBE": [1.2, 1.0, 0.8]}}, "backward": {"rev-vdW-DF2_zero_point_change_to_the_top_eV": 0.02, "rev-vdW-DF2_prefactor_over_the_top_at_300_°C_per_s": "8.3e+12", "log10_rate_constant_per_s": {"rev-vdW-DF2": [4.8, 6.2, 7.2], "r²SCAN+rVV10": [4.4, 5.9, 7.0], "optB88-vdW": [4.8, 6.3, 7.3], "RPBE": [4.8, 6.2, 7.3], "range": [0.4, 0.4, 0.3], "range_without_RPBE": [0.4, 0.4, 0.3]}}}, "in_rev-vdW-DF2": {"apart": {"CH3C(C)C(CH2)CH3*": "C to 3 Ru; C to 1 Ru (×2); C to 2 Ru; H to 1 Ru", "CH3C(C)C(CH)CH3*": "C to 3 Ru (×2); C to 1 Ru (×2)", "H*": "H to 3 Ru"}, "along_the_path": {"before": {"eV_against_the_top_on_the_structures_mesh": -0.16, "parting_C8–H9_Å": 1.16, "bonded": "C to 3 Ru; C to 1 Ru (×2); C to 2 Ru; H to 1 Ru"}, "top": {"eV_against_the_top_on_the_structures_mesh": 0.0, "parting_C8–H9_Å": 1.49, "bonded": "C to 3 Ru (×2); C to 1 Ru (×2); H to 1 Ru"}, "after": {"eV_against_the_top_on_the_structures_mesh": -0.59, "parting_C8–H9_Å": 2.81, "bonded": "C to 3 Ru (×2); C to 1 Ru (×2); H to 3 Ru"}}, "at_the_top": {"bonds_to_the_slab_Å": {"C1–Ru(s)": [1.98, 2.04, 2.06], "C2–Ru(s)": [2.28], "C7–Ru(s)": [2.4], "C8–Ru(s)": [2.1, 2.17, 2.34], "H9–Ru(s)": [1.67]}, "own_bonds_Å": {"C1–C2": 1.44, "C2–C3": 1.51, "C2–C7": 1.47, "C7–C8": 1.45, "C7–C11": 1.5}, "bader_charge_e": -0.77, "bader_charges_e": {"C1": -0.5, "C2": -0.06, "C3": 0.04, "C7": -0.05, "C8": -0.36, "C11": 0.03}, "work_function_eV": {"clean": 5.3, "with_it": 4.41}, "d_band_centre_of_the_bonded_atoms_when_clean_eV": -1.46, "largest_move_of_a_slab_atom_Å": 0.17, "wavenumbers_cm-1": "789i 102 115 136 201 230 250 283 295 315 384 495 511 556 572 594 667 737 859 948 966 989 1004 1056 1107 1233 1276 1312 1350 1358 1413 1422 1428 1437 1804 2698 2915 2917 2981 2989 3017 3025", "structure_Å": "C1 0.00 0.00 1.28; C2 0.46 1.02 2.18; C3 -0.41 1.66 3.23; H4 -0.21 2.74 3.33; H5 -1.47 1.53 2.96; H6 -0.24 1.19 4.21; C7 1.93 1.10 2.28; C8 2.65 0.04 1.61; H9 1.91 -1.26 1.71; H10 3.60 -0.31 2.11; C11 2.57 1.91 3.37; H12 2.30 1.50 4.36; H13 3.67 1.90 3.28; H14 2.24 2.96 3.35; Ru(s) 1.45 -0.87 0.14; Ru(s) 0.06 1.63 0.02; Ru(s) -1.36 -0.82 0.10; Ru(s) 2.77 1.58 0.09; Ru(s) 4.15 -0.79 0.02"}}, "run_times": ["a search for a fragment's poses with the learned potential PET-MAD (78 atoms): 207 s on 16 vCPUs (AMD EPYC).", "a search for a step's saddles with the learned potential PET-MAD (78 atoms): 289 s on 16 vCPUs (AMD EPYC).", "rev-vdW-DF2 search for a saddle and its ends in our DFT code, with the learned potential PET-MAD choosing the steps (78 atoms): 415 s on 16 vCPUs (AMD EPYC).", "rev-vdW-DF2 relaxation of a slab in our DFT code (64 atoms): 29 s on 16 vCPUs (AMD EPYC).", "rev-vdW-DF2 single point on a slab in our DFT code, with a search for lower electronic states, 3 runs (64 to 78 atoms): 18 to 319 s each on 16 vCPUs (AMD EPYC).", "r²SCAN+rVV10 single point on a slab in our DFT code, with a search for lower electronic states, 2 runs (64 to 78 atoms): 115 to 143 s each on 16 vCPUs (AMD EPYC).", "optB88-vdW single point on a slab in our DFT code, with a search for lower electronic states, 2 runs (64 to 78 atoms): 35 to 41 s each on 16 vCPUs (AMD EPYC).", "RPBE single point on a slab in our DFT code, with a search for lower electronic states, 2 runs (64 to 78 atoms): 31 to 35 s each on 16 vCPUs (AMD EPYC).", "searches for saddles and their ends with a learned potential, and not DFT (78 atoms): 14 s on one shared H100.", "rev-vdW-DF2 force constants of an adsorbate by finite differences in our DFT code, 3 runs (78 atoms): 330 to 418 s each on 16 vCPUs (AMD EPYC)."]}